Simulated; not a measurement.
{"formula": "LiY(CN2)2", "space_group": "Pbcn", "property": "infrared spectrum", "method": {"name": "r²SCAN, from the harmonic vibrations at Γ and the Born charges", "program": "dft", "known_error": "In our tests of r²SCAN on 200 measured infrared and Raman lines of 41 crystals, half of the frequencies were within 1.6% and nine in ten within 7%, soft ones worst, but no intensity was compared with a measurement."}, "notes": ["By symmetry, the optical modes are 11Ag + 13B1g + 11B2g + 13B3g, seen in Raman spectra alone; 12B1u + 10B2u + 12B3u, seen in infrared spectra alone; and 11Au, seen in neither.", "Only a few kinds of bond are examined in naming a mode's motion, so it may also stretch others.", "The lines are at their harmonic, transverse frequencies, and a negative one is imaginary. Stability away from Γ wasn't calculated. Intensities are areas, averaged over directions and for a mole of the formula as it's written. A relative one has the largest as 100, and is null where symmetry forbids the line. Brackets give the direction of the field that is absorbed. Only the main shares of the kinetic energy are given.", "The remaining notes are on the crystal's structure and ground state.", "The gap in r²SCAN is typically 20 to 30% too narrow, by our tests."], "caution": "Some of these results are doubtful; see the notes after them.", "values": {"infrared_active_lines": 34, "strongest_line_cm-1": 2086, "its_intensity_km_per_mol": 7300, "total_intensity_km_per_mol": 10845, "highest_polar_longitudinal_frequency_cm-1": 2251, "lines": [{"frequency_cm-1": -24, "symmetry": "B1u (∥ c)", "relative_intensity": 0, "raman_active": false, "kinetic_energy": "N 56%, C 21%", "motion": "shifts CN₂ groups"}, {"frequency_cm-1": 30, "symmetry": "Au", "relative_intensity": null, "raman_active": false, "kinetic_energy": "Y 55%, N 40%"}, {"frequency_cm-1": 30, "symmetry": "B3u (∥ a)", "relative_intensity": 0, "raman_active": false, "kinetic_energy": "Y 57%, N 41%"}, {"frequency_cm-1": 72, "symmetry": "B3g", "relative_intensity": null, "raman_active": true, "kinetic_energy": "N 56%, Y 20%, C 19%", "motion": "shifts CN₂ groups"}, {"frequency_cm-1": 86, "symmetry": "B3u (∥ a)", "relative_intensity": 0, "raman_active": false, "kinetic_energy": "N 71%, C 21%", "motion": "shifts CN₂ groups"}, {"frequency_cm-1": 91, "symmetry": "B1g", "relative_intensity": null, "raman_active": true, "kinetic_energy": "Y 40%, N 36%"}, {"frequency_cm-1": 104, "symmetry": "B3g", "relative_intensity": null, "raman_active": true, "kinetic_energy": "N 36%, Li 28%, Y 23%"}, {"frequency_cm-1": 107, "symmetry": "Ag", "relative_intensity": null, "raman_active": true, "kinetic_energy": "N 60%, C 20%", "motion": "shifts CN₂ groups"}, {"frequency_cm-1": 109, "symmetry": "Au", "relative_intensity": null, "raman_active": false, "kinetic_energy": "N 66%, C 24%", "motion": "shifts CN₂ groups"}, {"frequency_cm-1": 118, "symmetry": "B1u (∥ c)", "relative_intensity": 2, "raman_active": false, "kinetic_energy": "N 63%, Li 17%"}, {"frequency_cm-1": 123, "symmetry": "B1g", "relative_intensity": null, "raman_active": true, "kinetic_energy": "Y 41%, N 31%, Li 23%"}, {"frequency_cm-1": 126, "symmetry": "B3g", "relative_intensity": null, "raman_active": true, "kinetic_energy": "Y 45%, N 36%"}, {"frequency_cm-1": 126, "symmetry": "Ag", "relative_intensity": null, "raman_active": true, "kinetic_energy": "Y 52%, N 33%"}, {"frequency_cm-1": 130, "symmetry": "B2g", "relative_intensity": null, "raman_active": true, "kinetic_energy": "N 65%, C 18%", "motion": "shifts CN₂ groups"}, {"frequency_cm-1": 135, "symmetry": "B3u (∥ a)", "relative_intensity": 0, "raman_active": false, "kinetic_energy": "Li 54%, N 32%"}, {"frequency_cm-1": 139, "symmetry": "B1u (∥ c)", "relative_intensity": 1, "raman_active": false, "kinetic_energy": "Li 44%, Y 38%, N 16%"}, {"frequency_cm-1": 141, "symmetry": "B2u (∥ b)", "relative_intensity": 3, "raman_active": false, "kinetic_energy": "N 51%, C 20%, Y 15%", "motion": "shifts CN₂ groups"}, {"frequency_cm-1": 142, "symmetry": "B2g", "relative_intensity": null, "raman_active": true, "kinetic_energy": "Y 61%, N 38%"}, {"frequency_cm-1": 152, "symmetry": "Ag", "relative_intensity": null, "raman_active": true, "kinetic_energy": "N 66%"}, {"frequency_cm-1": 157, "symmetry": "B1g", "relative_intensity": null, "raman_active": true, "kinetic_energy": "N 62%, Li 17%, C 17%", "motion": "shifts CN₂ groups"}, {"frequency_cm-1": 167, "symmetry": "B2g", "relative_intensity": null, "raman_active": true, "kinetic_energy": "N 78%"}, {"frequency_cm-1": 169, "symmetry": "B1g", "relative_intensity": null, "raman_active": true, "kinetic_energy": "Y 49%, N 26%, Li 17%"}, {"frequency_cm-1": 179, "symmetry": "B3u (∥ a)", "relative_intensity": 1, "raman_active": false, "kinetic_energy": "Li 37%, N 34%, Y 18%"}, {"frequency_cm-1": 192, "symmetry": "B3g", "relative_intensity": null, "raman_active": true, "kinetic_energy": "Y 70%, N 18%"}, {"frequency_cm-1": 200, "symmetry": "B2u (∥ b)", "relative_intensity": 0, "raman_active": false, "kinetic_energy": "N 78%, C 17%", "motion": "shifts CN₂ groups"}, {"frequency_cm-1": 202, "symmetry": "B1u (∥ c)", "relative_intensity": 0, "raman_active": false, "kinetic_energy": "Y 36%, N 29%, Li 29%"}, {"frequency_cm-1": 212, "symmetry": "B1g", "relative_intensity": null, "raman_active": true, "kinetic_energy": "Y 34%, N 30%, Li 29%"}, {"frequency_cm-1": 217, "symmetry": "Au", "relative_intensity": null, "raman_active": false, "kinetic_energy": "N 60%, Li 26%"}, {"frequency_cm-1": 225, "symmetry": "B3u (∥ a)", "relative_intensity": 0, "raman_active": false, "kinetic_energy": "Li 53%, N 25%, Y 17%"}, {"frequency_cm-1": 229, "symmetry": "Au", "relative_intensity": null, "raman_active": false, "kinetic_energy": "N 64%, Y 17%, C 16%"}, {"frequency_cm-1": 231, "symmetry": "B3g", "relative_intensity": null, "raman_active": true, "kinetic_energy": "Li 67%, N 20%"}, {"frequency_cm-1": 237, "symmetry": "B2u (∥ b)", "relative_intensity": 0, "raman_active": false, "kinetic_energy": "N 48%, Li 38%"}, {"frequency_cm-1": 240, "symmetry": "B1u (∥ c)", "relative_intensity": 0, "raman_active": false, "kinetic_energy": "N 41%, Li 38%"}, {"frequency_cm-1": 262, "symmetry": "B3g", "relative_intensity": null, "raman_active": true, "kinetic_energy": "N 57%, Li 36%"}, {"frequency_cm-1": 263, "symmetry": "B1g", "relative_intensity": null, "raman_active": true, "kinetic_energy": "Li 64%, N 20%"}, {"frequency_cm-1": 272, "symmetry": "B3u (∥ a)", "relative_intensity": 2, "raman_active": false, "kinetic_energy": "N 54%, Li 34%"}, {"frequency_cm-1": 272, "symmetry": "B2g", "relative_intensity": null, "raman_active": true, "kinetic_energy": "N 45%, Li 36%, C 15%"}, {"frequency_cm-1": 278, "symmetry": "B1g", "relative_intensity": null, "raman_active": true, "kinetic_energy": "N 65%, Li 23%"}, {"frequency_cm-1": 281, "symmetry": "Ag", "relative_intensity": null, "raman_active": true, "kinetic_energy": "Li 74%"}, {"frequency_cm-1": 294, "symmetry": "B1u (∥ c)", "relative_intensity": 0, "raman_active": false, "kinetic_energy": "N 61%, C 25%", "motion": "shifts CN₂ groups"}, {"frequency_cm-1": 297, "symmetry": "B2u (∥ b)", "relative_intensity": 1, "raman_active": false, "kinetic_energy": "N 47%, Y 21%, Li 17%", "motion": "stretches Y–N"}, {"frequency_cm-1": 305, "symmetry": "B3u (∥ a)", "relative_intensity": 0, "raman_active": false, "kinetic_energy": "N 61%, C 18%, Y 17%", "motion": "stretches Y–N"}, {"frequency_cm-1": 309, "symmetry": "Ag", "relative_intensity": null, "raman_active": true, "kinetic_energy": "N 66%, C 23%", "motion": "shifts CN₂ groups"}, {"frequency_cm-1": 310, "symmetry": "B3g", "relative_intensity": null, "raman_active": true, "kinetic_energy": "N 64%, C 28%", "motion": "shifts CN₂ groups"}, {"frequency_cm-1": 315, "symmetry": "B2g", "relative_intensity": null, "raman_active": true, "kinetic_energy": "N 74%, C 18%", "motion": "stretches Y–N"}, {"frequency_cm-1": 321, "symmetry": "Ag", "relative_intensity": null, "raman_active": true, "kinetic_energy": "N 78%", "motion": "turns CN₂ groups"}, {"frequency_cm-1": 323, "symmetry": "B1u (∥ c)", "relative_intensity": 4, "raman_active": false, "kinetic_energy": "N 67%, Y 18%", "motion": "stretches Y–N"}, {"frequency_cm-1": 324, "symmetry": "B3u (∥ a)", "relative_intensity": 15, "raman_active": false, "kinetic_energy": "N 53%, C 20%, Y 19%", "motion": "shifts CN₂ groups"}, {"frequency_cm-1": 326, "symmetry": "B1g", "relative_intensity": null, "raman_active": true, "kinetic_energy": "N 57%, C 22%, Y 16%", "motion": "shifts CN₂ groups"}, {"frequency_cm-1": 327, "symmetry": "Au", "relative_intensity": null, "raman_active": false, "kinetic_energy": "N 62%, C 27%", "motion": "shifts CN₂ groups"}, {"frequency_cm-1": 328, "symmetry": "B3g", "relative_intensity": null, "raman_active": true, "kinetic_energy": "N 71%, C 16%", "motion": "stretches Y–N"}, {"frequency_cm-1": 334, "symmetry": "B2g", "relative_intensity": null, "raman_active": true, "kinetic_energy": "N 41%, Li 34%"}, {"frequency_cm-1": 341, "symmetry": "B2u (∥ b)", "relative_intensity": 3, "raman_active": false, "kinetic_energy": "N 65%, Li 24%"}, {"frequency_cm-1": 350, "symmetry": "Au", "relative_intensity": null, "raman_active": false, "kinetic_energy": "Li 57%, N 25%"}, {"frequency_cm-1": 353, "symmetry": "B1g", "relative_intensity": null, "raman_active": true, "kinetic_energy": "N 74%", "motion": "turns CN₂ groups"}, {"frequency_cm-1": 359, "symmetry": "Ag", "relative_intensity": null, "raman_active": true, "kinetic_energy": "N 87%", "motion": "turns CN₂ groups"}, {"frequency_cm-1": 375, "symmetry": "B1u (∥ c)", "relative_intensity": 0, "raman_active": false, "kinetic_energy": "Li 39%, N 39%, Y 19%"}, {"frequency_cm-1": 382, "symmetry": "B3g", "relative_intensity": null, "raman_active": true, "kinetic_energy": "N 44%, Li 32%, Y 21%"}, {"frequency_cm-1": 397, "symmetry": "B2g", "relative_intensity": null, "raman_active": true, "kinetic_energy": "N 54%, C 27%", "motion": "shifts CN₂ groups"}, {"frequency_cm-1": 417, "symmetry": "B2u (∥ b)", "relative_intensity": 0, "raman_active": false, "kinetic_energy": "N 75%, C 22%", "motion": "turns CN₂ groups"}, {"frequency_cm-1": 418, "symmetry": "Au", "relative_intensity": null, "raman_active": false, "kinetic_energy": "N 76%, C 21%", "motion": "turns CN₂ groups"}, {"frequency_cm-1": 649, "symmetry": "B1u (∥ c)", "relative_intensity": 1, "raman_active": false, "kinetic_energy": "C 67%, N 33%", "motion": "bends CN₂ groups"}, {"frequency_cm-1": 649, "symmetry": "Ag", "relative_intensity": null, "raman_active": true, "kinetic_energy": "C 66%, N 34%", "motion": "bends CN₂ groups"}, {"frequency_cm-1": 650, "symmetry": "B2u (∥ b)", "relative_intensity": 2, "raman_active": false, "kinetic_energy": "C 67%, N 33%", "motion": "bends CN₂ groups"}, {"frequency_cm-1": 651, "symmetry": "B3g", "relative_intensity": null, "raman_active": true, "kinetic_energy": "C 66%, N 34%", "motion": "bends CN₂ groups"}, {"frequency_cm-1": 657, "symmetry": "B3u (∥ a)", "relative_intensity": 0, "raman_active": false, "kinetic_energy": "C 66%, N 34%", "motion": "bends CN₂ groups"}, {"frequency_cm-1": 661, "symmetry": "B1u (∥ c)", "relative_intensity": 0, "raman_active": false, "kinetic_energy": "C 65%, N 35%", "motion": "bends CN₂ groups"}, {"frequency_cm-1": 661, "symmetry": "B2g", "relative_intensity": null, "raman_active": true, "kinetic_energy": "C 64%, N 36%", "motion": "bends CN₂ groups"}, {"frequency_cm-1": 661, "symmetry": "Ag", "relative_intensity": null, "raman_active": true, "kinetic_energy": "C 66%, N 34%", "motion": "bends CN₂ groups"}, {"frequency_cm-1": 665, "symmetry": "Au", "relative_intensity": null, "raman_active": false, "kinetic_energy": "C 64%, N 36%", "motion": "bends CN₂ groups"}, {"frequency_cm-1": 666, "symmetry": "B1g", "relative_intensity": null, "raman_active": true, "kinetic_energy": "C 64%, N 36%", "motion": "bends CN₂ groups"}, {"frequency_cm-1": 674, "symmetry": "B3u (∥ a)", "relative_intensity": 0, "raman_active": false, "kinetic_energy": "C 64%, N 36%", "motion": "bends CN₂ groups"}, {"frequency_cm-1": 676, "symmetry": "B1g", "relative_intensity": null, "raman_active": true, "kinetic_energy": "C 64%, N 35%", "motion": "bends CN₂ groups"}, {"frequency_cm-1": 678, "symmetry": "B2g", "relative_intensity": null, "raman_active": true, "kinetic_energy": "C 61%, N 39%", "motion": "bends CN₂ groups"}, {"frequency_cm-1": 681, "symmetry": "B3g", "relative_intensity": null, "raman_active": true, "kinetic_energy": "C 64%, N 36%", "motion": "bends CN₂ groups"}, {"frequency_cm-1": 684, "symmetry": "Au", "relative_intensity": null, "raman_active": false, "kinetic_energy": "C 58%, N 41%", "motion": "bends CN₂ groups"}, {"frequency_cm-1": 688, "symmetry": "B2u (∥ b)", "relative_intensity": 0, "raman_active": false, "kinetic_energy": "C 59%, N 41%", "motion": "bends CN₂ groups"}, {"frequency_cm-1": 1332, "symmetry": "B3u (∥ a)", "relative_intensity": 0, "raman_active": false, "kinetic_energy": "N 100%", "motion": "stretches C–N symmetrically"}, {"frequency_cm-1": 1332, "symmetry": "Au", "relative_intensity": null, "raman_active": false, "kinetic_energy": "N 100%", "motion": "stretches C–N symmetrically"}, {"frequency_cm-1": 1332, "symmetry": "B2u (∥ b)", "relative_intensity": 0, "raman_active": false, "kinetic_energy": "N 100%", "motion": "stretches C–N symmetrically"}, {"frequency_cm-1": 1333, "symmetry": "B3g", "relative_intensity": null, "raman_active": true, "kinetic_energy": "N 100%", "motion": "stretches C–N symmetrically"}, {"frequency_cm-1": 1333, "symmetry": "B1g", "relative_intensity": null, "raman_active": true, "kinetic_energy": "N 100%", "motion": "stretches C–N symmetrically"}, {"frequency_cm-1": 1335, "symmetry": "B1u (∥ c)", "relative_intensity": 0, "raman_active": false, "kinetic_energy": "N 100%", "motion": "stretches C–N symmetrically"}, {"frequency_cm-1": 1336, "symmetry": "B2g", "relative_intensity": null, "raman_active": true, "kinetic_energy": "N 100%", "motion": "stretches C–N symmetrically"}, {"frequency_cm-1": 1342, "symmetry": "Ag", "relative_intensity": null, "raman_active": true, "kinetic_energy": "N 100%", "motion": "stretches C–N symmetrically"}, {"frequency_cm-1": 2046, "symmetry": "B3g", "relative_intensity": null, "raman_active": true, "kinetic_energy": "C 71%, N 29%", "motion": "stretches C–N antisymmetrically"}, {"frequency_cm-1": 2057, "symmetry": "B1u (∥ c)", "relative_intensity": 2, "raman_active": false, "kinetic_energy": "C 71%, N 28%", "motion": "stretches C–N antisymmetrically"}, {"frequency_cm-1": 2061, "symmetry": "B1g", "relative_intensity": null, "raman_active": true, "kinetic_energy": "C 71%, N 29%", "motion": "stretches C–N antisymmetrically"}, {"frequency_cm-1": 2065, "symmetry": "Au", "relative_intensity": null, "raman_active": false, "kinetic_energy": "C 71%, N 29%", "motion": "stretches C–N antisymmetrically"}, {"frequency_cm-1": 2069, "symmetry": "B2u (∥ b)", "relative_intensity": 4, "raman_active": false, "kinetic_energy": "C 71%, N 29%", "motion": "stretches C–N antisymmetrically"}, {"frequency_cm-1": 2075, "symmetry": "Ag", "relative_intensity": null, "raman_active": true, "kinetic_energy": "C 71%, N 29%", "motion": "stretches C–N antisymmetrically"}, {"frequency_cm-1": 2086, "symmetry": "B3u (∥ a)", "relative_intensity": 100, "raman_active": false, "kinetic_energy": "C 73%, N 27%", "motion": "stretches C–N antisymmetrically"}, {"frequency_cm-1": 2253, "symmetry": "B2g", "relative_intensity": null, "raman_active": true, "kinetic_energy": "C 69%, N 31%", "motion": "stretches C–N antisymmetrically"}]}, "structure": {"cell": {"a": 9.826, "b": 7.037, "c": 6.069}, "sites": [["Li", "4c", 0, 0.0999, 0.25], ["Y", "4c", 0, 0.6398, 0.25], ["C", "8d", 0.2465, 0.1105, 0.5788], ["N", "8d", 0.1281, 0.3967, 0.0726], ["N", "8d", 0.1229, 0.1169, 0.5846]], "relaxed_in": "r²SCAN", "starting_structure": "a calculated one from the Materials Project"}, "ground_state": {"method": "r²SCAN", "program": "dft", "energy_above_hull_meV_per_atom": 15, "magnetic_order": "none"}, "notes_on_the_results": {"notes": ["The Born charges, as means over directions and each element's atoms, are 1.25 for Li, 4.19 for Y, 1.61 for C and −2.16 for N. A line's dipole needn't follow from the mean Born charges, since their principal values run from −0.04 to 4.87 for C and from −4.25 to −0.83 for N.", "The lowest vibration at Γ, at 24i cm⁻¹, is too near zero to tell whether the crystal would distort.", "The remaining notes are on the crystal's structure and ground state.", "An estimate puts this formula's other structure higher. It rests on a stored DFT result in the DFT code's r²SCAN+rVV10, shifted by a fit to the scale of the DFT code's r²SCAN. Only the shift depends on a structure that a learned potential relaxed."]}, "run_times": {"this_property": ["r²SCAN DFPT Γ-point phonons, permittivity and Born charges with their ground state (32 atoms, 24 k-points, further k-points of its own for the field's response): 55 s on 16 vCPUs (AMD EPYC).", "r²SCAN DFPT Γ-point phonons with their ground state (32 atoms, 90 k-points): 2.0 min on 16 vCPUs (AMD EPYC).", "Together these used 47 vCPU-minutes."]}}